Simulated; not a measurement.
{"material": "amorphous Si₀.₇Hf₀.₃O₂ on GaAs", "family": "amorphous insulators on silicon, germanium and other cubic channels", "design": {"channel": "GaAs", "host": "Si", "guest": "Hf", "share": 0.3, "nitrogen": 0}, "what": "one cell of amorphous Si₀.₇Hf₀.₃O₂", "formula": "Hf11O74Si26", "method": "Quenched from the melt with the learned potential PET-MAD, which also gave the vibrations, and relaxed with its cell in r²SCAN (our DFT code). The gap with vibrations is from one snapshot, so its difference from the gap at rest is noisy. A gap is at Γ. It passes over one filled level for every 20 anions, and up to as many empty ones that are spread over fewer than ten atoms. The optical permittivity is from r²SCAN in VASP.", "check_against_measurements": {"summary": "This method failed its check, against internal photoemission from one group on 12 channels and photoemission from seven groups on silicon. Between channels, a change in the insulator's conduction edge over the channel's valence edge was 0.68 eV off (root mean square), where 0.5 was allowed and predicting no change gives 0.70. A change of insulator was 0.69 eV off for electrons, against 0.64, and 0.87 for holes, against 0.92. Without silica, both were about twice as far off as predicting no change. Against internal photoemission, the conduction edges of insulators other than silica lay 0.5 eV too low on silicon, on average, and 0.5 eV too high on germanium. Barriers for holes were 0.7 eV too high on average, and Al₂O₃'s and HfO₂'s on silicon 0.9 to 2.3 eV too high. Nine of the alloy channels weren't compared, SiGe among them. The channel's gap, which the barrier for electrons subtracts, is unchecked, as are the density, the permittivity and the bonds.", "properties": {}}, "caveats": ["By our own rule, a cell is partly crystallised if its cations' strongest Bragg peak is over half a perfect crystal's. Glassy ones have 0.15 to 0.4 of it, and some lie between.", "The hybrid's gaps of these glasses can miss those of real films by about 2 eV either way. Silica's is 9.9 eV against a measured 8.9 (Afanas'ev and Stesmans, 2000)."], "quench_ps": 13.8, "partly_crystallised": false, "density_g_cm3": 3.746, "optical_permittivity_zz": 2.486, "gap_ev": {"r2scan": 5.499, "hse06": 6.59, "dielectric_dependent_pbe0": 8.875, "dielectric_dependent_pbe0_with_vibrations": 8.562}, "cations": {"Hf": {"anions_around": 5.545, "median_bond_angstrom": 2.043}, "Si": {"anions_around": 4.0, "median_bond_angstrom": 1.621}}, "largest_force_left_ev_angstrom": 0.022, "structure_from_learned_potential": {"lattice_angstrom": [[11.904, 0.0, 0.0], [0.0, 11.904, 0.0], [0.0, 0.0, 11.904]], "sites_fractional": [["O", 0.7017, 0.6278, 0.9216], ["O", 0.2287, 0.8433, 0.0086], ["O", 0.9426, 0.8025, 0.0608], ["Si", 0.4022, 0.5424, 0.2824], ["O", 0.7147, 0.1574, 0.1875], ["Si", 0.3296, 0.9285, 0.0382], ["Si", 0.4884, 0.2221, 0.0911], ["O", 0.8259, 0.8654, 0.8648], ["O", 0.631, 0.138, 0.3894], ["O", 0.5247, 0.2134, 0.6113], ["O", 0.7304, 0.389, 0.963], ["O", 0.1735, 0.3132, 0.5038], ["O", 0.0089, 0.963, 0.9205], ["O", 0.6395, 0.5621, 0.6515], ["O", 0.1315, 0.5432, 0.4142], ["Si", 0.9094, 0.6659, 0.6031], ["Hf", 0.8876, 0.0825, 0.6307], ["Si", 0.3552, 0.9608, 0.7889], ["O", 0.8436, 0.5526, 0.5603], ["Si", 0.2631, 0.1597, 0.1534], ["O", 0.0289, 0.622, 0.6457], ["Hf", 0.1771, 0.7353, 0.8969], ["Hf", 0.1, 0.0496, 0.7797], ["Si", 0.3028, 0.5796, 0.7162], ["O", 0.1637, 0.8089, 0.4348], ["O", 0.5431, 0.4564, 0.8601], ["O", 0.222, 0.9318, 0.783], ["O", 0.4208, 0.4297, 0.5253], ["Si", 0.4401, 0.7645, 0.205], ["O", 0.4211, 0.8532, 0.1057], ["O", 0.9262, 0.1066, 0.7905], ["O", 0.1478, 0.3661, 0.9551], ["Hf", 0.4928, 0.5767, 0.5321], ["O", 0.8563, 0.003, 0.464], ["O", 0.3835, 0.0749, 0.7157], ["O", 0.8, 0.8088, 0.2205], ["Si", 0.4614, 0.8588, 0.5937], ["O", 0.1779, 0.5864, 0.9639], ["Hf", 0.2665, 0.4399, 0.4522], ["O", 0.3937, 0.6372, 0.1835], ["O", 0.1331, 0.1073, 0.4528], ["Hf", 0.7124, 0.5279, 0.0505], ["O", 0.7278, 0.1494, 0.6053], ["O", 0.2495, 0.6971, 0.7543], ["O", 0.7376, 0.5286, 0.2198], ["Si", 0.4667, 0.5175, 0.9654], ["Si", 0.289, 0.8601, 0.4038], ["Hf", 0.6861, 0.0122, 0.4823], ["Hf", 0.5862, 0.6444, 0.8008], ["O", 0.6604, 0.9001, 0.3675], ["O", 0.2673, 0.4752, 0.7952], ["O", 0.1498, 0.1614, 0.6686], ["Si", 0.6731, 0.8515, 0.2412], ["O", 0.521, 0.9896, 0.566], ["Si", 0.6422, 0.2228, 0.2834], ["Si", 0.658, 0.472, 0.3129], ["O", 0.5532, 0.5108, 0.0694], ["O", 0.7629, 0.9435, 0.6553], ["O", 0.7073, 0.3637, 0.5881], ["O", 0.1433, 0.2082, 0.1158], ["O", 0.5402, 0.2829, 0.982], ["O", 0.3734, 0.8053, 0.316], ["O", 0.5297, 0.0938, 0.0791], ["O", 0.6517, 0.2757, 0.7818], ["Si", 0.7222, 0.4961, 0.5668], ["Hf", 0.9979, 0.9084, 0.45], ["O", 0.2831, 0.0302, 0.1159], ["O", 0.3122, 0.4426, 0.2896], ["O", 0.4368, 0.5969, 0.6948], ["O", 0.9651, 0.2353, 0.9972], ["O", 0.2762, 0.1812, 0.2885], ["Si", 0.651, 0.2534, 0.647], ["O", 0.0168, 0.9706, 0.6171], ["Hf", 0.1305, 0.6587, 0.5191], ["Si", 0.9088, 0.8808, 0.1717], ["O", 0.387, 0.9723, 0.9204], ["O", 0.2534, 0.5624, 0.5889], ["O", 0.0192, 0.7525, 0.8613], ["O", 0.2665, 0.9804, 0.3507], ["O", 0.5278, 0.7526, 0.5507], ["O", 0.3851, 0.6073, 0.4041], ["O", 0.988, 0.8924, 0.2834], ["Si", 0.1011, 0.2431, 0.9904], ["O", 0.9557, 0.7494, 0.4985], ["O", 0.1455, 0.1499, 0.9022], ["Si", 0.2595, 0.1053, 0.3989], ["O", 0.8911, 0.0029, 0.1142], ["Si", 0.4416, 0.1075, 0.5974], ["O", 0.3517, 0.4539, 0.9937], ["O", 0.7287, 0.0899, 0.978], ["O", 0.5755, 0.7562, 0.2265], ["O", 0.6941, 0.3414, 0.3277], ["O", 0.3555, 0.1286, 0.4946], ["Si", 0.9454, 0.8416, 0.9291], ["Si", 0.6213, 0.3451, 0.8943], ["Si", 0.2315, 0.4675, 0.9288], ["Si", 0.1036, 0.2062, 0.5494], ["O", 0.529, 0.262, 0.2158], ["Hf", 0.8941, 0.0901, 0.9678], ["O", 0.3552, 0.2339, 0.0872], ["O", 0.6578, 0.5259, 0.4457], ["O", 0.343, 0.8696, 0.5277], ["O", 0.9684, 0.2098, 0.5574], ["O", 0.4295, 0.8643, 0.7261], ["O", 0.8318, 0.7338, 0.6876], ["Si", 0.6633, 0.0682, 0.0946], ["O", 0.6393, 0.7958, 0.7688], ["O", 0.4571, 0.6421, 0.913], ["Si", 0.7644, 0.8397, 0.7437], ["O", 0.6574, 0.9432, 0.1435], ["O", 0.528, 0.4916, 0.2872]]}, "structure_after_r2scan": {"lattice_angstrom": [[12.269, -0.406, 0.158], [-0.406, 12.083, -0.078], [0.158, -0.078, 11.61]], "sites_fractional": [["O", 0.6995, 0.6431, 0.9165], ["O", 0.2125, 0.835, 0.0165], ["O", 0.9292, 0.7948, 0.0614], ["Si", 0.4128, 0.5395, 0.2789], ["O", 0.7163, 0.1638, 0.1741], ["Si", 0.3182, 0.9187, 0.0404], ["Si", 0.4985, 0.2091, 0.0866], ["O", 0.8288, 0.8623, 0.8645], ["O", 0.6498, 0.1375, 0.3893], ["O", 0.5413, 0.2106, 0.6053], ["O", 0.7332, 0.4133, 0.952], ["O", 0.175, 0.3155, 0.5018], ["O", 0.0107, 0.9529, 0.9167], ["O", 0.6317, 0.5622, 0.6514], ["O", 0.1274, 0.5567, 0.4228], ["Si", 0.8964, 0.6727, 0.6009], ["Hf", 0.8907, 0.0847, 0.6348], ["Si", 0.3509, 0.9619, 0.7839], ["O", 0.8291, 0.5627, 0.5501], ["Si", 0.2745, 0.1504, 0.1525], ["O", 0.0077, 0.6298, 0.6489], ["Hf", 0.1559, 0.7137, 0.9215], ["Hf", 0.1034, 0.0438, 0.7736], ["Si", 0.3016, 0.5963, 0.7251], ["O", 0.1563, 0.8221, 0.4422], ["O", 0.5415, 0.4544, 0.8574], ["O", 0.2223, 0.9399, 0.762], ["O", 0.3977, 0.4565, 0.535], ["Si", 0.424, 0.7575, 0.199], ["O", 0.4073, 0.8438, 0.0975], ["O", 0.9377, 0.1058, 0.7937], ["O", 0.1599, 0.3524, 0.9542], ["Hf", 0.4969, 0.5899, 0.5346], ["O", 0.8588, 0.0014, 0.4652], ["O", 0.3956, 0.078, 0.7204], ["O", 0.7772, 0.8076, 0.2145], ["Si", 0.4628, 0.8596, 0.5889], ["O", 0.1756, 0.5681, 0.984], ["Hf", 0.252, 0.456, 0.4622], ["O", 0.4007, 0.6251, 0.1718], ["O", 0.1501, 0.1028, 0.4515], ["Hf", 0.7141, 0.5461, 0.0463], ["O", 0.7412, 0.1571, 0.6106], ["O", 0.2482, 0.7015, 0.7857], ["O", 0.7274, 0.5379, 0.2203], ["Si", 0.4707, 0.5142, 0.9675], ["Si", 0.2839, 0.8555, 0.4008], ["Hf", 0.6935, 0.0157, 0.4844], ["Hf", 0.5843, 0.6531, 0.802], ["O", 0.658, 0.9047, 0.3703], ["O", 0.2682, 0.4851, 0.798], ["O", 0.156, 0.1634, 0.6684], ["Si", 0.6594, 0.8579, 0.2394], ["O", 0.5202, 0.9915, 0.559], ["Si", 0.6463, 0.2178, 0.2793], ["Si", 0.6468, 0.4672, 0.3061], ["O", 0.5603, 0.5142, 0.0666], ["O", 0.7632, 0.9501, 0.6606], ["O", 0.709, 0.3689, 0.5843], ["O", 0.1619, 0.201, 0.1212], ["O", 0.5554, 0.292, 0.9931], ["O", 0.331, 0.7841, 0.297], ["O", 0.5428, 0.0903, 0.0524], ["O", 0.6551, 0.2816, 0.7831], ["Si", 0.7112, 0.4993, 0.5621], ["Hf", 0.9938, 0.9107, 0.4501], ["O", 0.2807, 0.0191, 0.123], ["O", 0.3072, 0.4562, 0.3013], ["O", 0.4313, 0.6196, 0.6982], ["O", 0.982, 0.2208, 0.0136], ["O", 0.2934, 0.1769, 0.2886], ["Si", 0.6623, 0.2549, 0.6464], ["O", 0.0124, 0.9731, 0.6197], ["Hf", 0.1205, 0.6714, 0.5297], ["Si", 0.8938, 0.8731, 0.1727], ["O", 0.3713, 0.9667, 0.9201], ["O", 0.2434, 0.5897, 0.5984], ["O", 0.009, 0.7378, 0.8667], ["O", 0.2933, 0.9797, 0.3582], ["O", 0.5386, 0.7629, 0.5553], ["O", 0.4278, 0.623, 0.3897], ["O", 0.9729, 0.8812, 0.2831], ["Si", 0.1138, 0.231, 0.997], ["O", 0.9509, 0.755, 0.4983], ["O", 0.149, 0.1377, 0.9056], ["Si", 0.2765, 0.1032, 0.4019], ["O", 0.8878, 0.9939, 0.1175], ["Si", 0.4521, 0.1076, 0.5971], ["O", 0.3545, 0.4503, 0.996], ["O", 0.7453, 0.0808, 0.9681], ["O", 0.5531, 0.7715, 0.2299], ["O", 0.688, 0.3432, 0.3173], ["O", 0.3659, 0.1336, 0.5004], ["Si", 0.9416, 0.8334, 0.9264], ["Si", 0.6244, 0.3568, 0.8936], ["Si", 0.2374, 0.4621, 0.9352], ["Si", 0.1137, 0.2016, 0.5465], ["O", 0.528, 0.2316, 0.2218], ["Hf", 0.9056, 0.0802, 0.9704], ["O", 0.3697, 0.2148, 0.0764], ["O", 0.644, 0.5201, 0.4424], ["O", 0.3506, 0.8453, 0.5175], ["O", 0.9824, 0.1998, 0.5507], ["O", 0.4236, 0.8688, 0.7223], ["O", 0.8159, 0.7396, 0.6813], ["Si", 0.6685, 0.0687, 0.0818], ["O", 0.635, 0.8066, 0.7759], ["O", 0.4635, 0.6376, 0.9199], ["Si", 0.76, 0.8446, 0.7457], ["O", 0.6531, 0.9506, 0.1434], ["O", 0.5201, 0.4675, 0.2756]]}, "run_times": ["r²SCAN and HSE06 on the channel's crystal in our DFT code (8 atoms): 46 s on 16 vCPUs (Intel Xeon).", "melt, quench and vibrations of the glass with PET-MAD, 6 runs (111 atoms): 2,100 to 2,562 s each on 4 vCPUs (AMD EPYC).", "r²SCAN relaxation of the glass in our DFT code, 6 runs (111 atoms): 136 to 384 s each on 16 vCPUs (AMD EPYC, Intel Xeon).", "levels of the glass in our DFT code, once with HSE06 and twice with dielectric-dependent PBE0, 6 runs (111 atoms): 381 to 595 s each on 16 vCPUs (AMD EPYC, Intel Xeon).", "melt and quench of the insulator on the channel with PET-MAD, 10 runs (241 atoms): 856 to 1,447 s each on 16 vCPUs (AMD EPYC, Intel Xeon).", "r²SCAN relaxation of the stack in our DFT code, 10 runs (241 atoms): 224 to 733 s each on 16 vCPUs (AMD EPYC, Intel Xeon)."]}